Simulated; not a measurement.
{"formula": "Mn2RhPd", "space_group": "Cmmm", "property": "relaxed structure and formation energy", "method": {"name": "r²SCAN", "program": "dft", "known_error": "On magnetic metals in our tests, it missed measured formation enthalpies by 0.08 eV per atom and volumes by 2% on average. Its competing phases and elements may have used any of our builds. Put on one zero, their energies agreed within 0.13 meV per atom in nine of ten, but about one magnetic run in fifty ended in another state."}, "notes": ["A learned potential took the relaxation's first steps, and DFT finished it. No distortion of lower symmetry was looked for, except any that an order of spins or orbitals brings, so the crystal may be unstable against one.", "The hull is built from a list of measured and predicted phases of these elements, in the same method. Most of those were relaxed by a learned potential and then loosely by DFT, which in a few left the potential's cell as it was.", "In our tests the cohesive energies of 22 transition metals missed by 0.4 eV per atom on average, and a compound carries its elements' errors in proportion.", "The states at the Fermi level are averaged over about 0.1 eV.", "r²SCAN can give a metal moments that are too large, or that the real one lacks, and can choose the wrong order.", "r²SCAN's large moments on Mn made several metals' volumes over 5% too large in our tests."], "values": {"formation_energy_eV_per_atom": -0.475, "energy_above_hull_meV_per_atom": 15, "cohesive_energy_eV_per_atom": 4.47, "band_gap_eV": 0.0, "states_at_fermi_level_per_eV_per_atom": 0.59, "unenhanced_sommerfeld_coefficient_mJ_per_K2_per_mol_of_atoms": 1.4, "density_g_per_cm3": 9.27, "volume_Å3_per_atom": 14.29, "magnetic_order": "antiferromagnetic", "kind_of_order_is_decided_in_this_method": true, "net_moment_μB_per_formula_unit": 0.0, "dimensions_of_bonding": 3, "is_polar": false, "nearest_neighbours_Å": {"Mn–Pd": 2.68, "Mn–Rh": 2.68}, "neighbours": {"Mn": "4 Pd at 2.68 Å, 4 Rh at 2.68 Å and 4 Mn (2 at 2.82 and 2 at 2.83 Å) [cuboctahedron]", "Rh": "8 Mn at 2.68 Å, 2 Rh at 2.82 Å and 2 Pd at 2.83 Å [cuboctahedron]", "Pd": "8 Mn at 2.68 Å, 2 Pd at 2.82 Å and 2 Rh at 2.83 Å [cuboctahedron]"}, "lowest_mixture_of_other_formulas": [{"formula": "Mn4RhPd3", "space_group": "P4/mmm", "share_of_atoms": 0.667, "formation_energy_eV_per_atom": -0.525, "structure_is_from": "our own calculations"}, {"formula": "MnRh", "space_group": "Pm-3m", "share_of_atoms": 0.333, "formation_energy_eV_per_atom": -0.42, "structure_is_from": "the Materials Project"}], "energy_above_that_mixture_meV_per_atom": 15}, "structure": {"cell": {"a": 5.665, "b": 7.169, "c": 2.816}, "sites": [["Mn", "4e", 0.25, 0.25, 0], ["Rh", "2c", 0.5, 0, 0.5], ["Pd", "2d", 0, 0, 0.5]], "relaxed_in": "r²SCAN", "before_relaxation": {"source": "a calculated one from the Alexandria database", "space_group": "P4/mmm", "cell": {"a": 4.343, "c": 3.111}, "sites": [["Mn", "2e", 0, 0.5, 0.5], ["Rh", "1a", 0, 0, 0], ["Pd", "1c", 0.5, 0.5, 0]]}}, "notes_on_the_results": {"notes": ["The crystal's relaxation began in space group P4/mmm with 4 atoms in the primitive cell, and didn't keep that symmetry.", "The formation energy is relative to antiferromagnetic δ-Mn (lower in r²SCAN than its usual form), fcc Rh and fcc Pd (ferromagnetic in r²SCAN, unlike the real metal; the moments lower that metal by about 10 meV per Pd atom).", "Another structure of this formula, one built by analogy with a form of Mn₂RhPt, in space group Fm-3m, lies 12 meV per atom above the crystal."]}, "run_times": {"relaxation_and_ground_state": ["The learned potential PET-OMat, first guess at the structure, which DFT may not use (4 atoms): 12 s on 4 vCPUs (Intel Xeon).", "r²SCAN single point, 28 runs (spin-polarised): from 8 s (4 atoms, 144 k-points) to 41 s (16 atoms, 160 k-points, light settings) on 4 vCPUs (Intel Xeon), summing to 8.9 min.", "r²SCAN single point, 2 runs (spin-polarised): 16 s (8 atoms, 9×9×9 k-mesh) and 26 s (16 atoms, 1,215 k-points) on 16 vCPUs.", "r²SCAN relaxation, 2 runs (4 atoms, spin-polarised): 22 s (648 k-points, 5 steps) and 43 s (576 k-points, 8 steps) on 4 vCPUs (Intel Xeon).", "r²SCAN relaxation, 12 runs (spin-polarised): from 8 s (4 atoms, 648 k-points, 6 steps) to 35 s (8 atoms, 720 k-points, 4 steps) on 16 vCPUs, summing to 3.1 min.", "r²SCAN single point with band energies (8 atoms, 9×9×9 k-mesh, bands at 280 k-points, spin-polarised): 27 s on 16 vCPUs (Intel Xeon).", "Together these used 1.8 vCPU-hours."]}}